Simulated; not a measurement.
{"formula": "Rh5Zn4Sn", "space_group": "P4/mmm", "property": "plasma frequency and Fermi velocity", "method": {"name": "r²SCAN", "program": "The DFT code and BoltzTraP2 26.3.1", "known_error": "In our tests on 28 metals, its plasma frequencies missed the measured ones by 13% in the median and were mostly too high, most of all in the magnets Fe and FeSn, at 1.7 and 2.6 times the measured."}, "notes": ["BoltzTraP2 interpolated the bands from 144 irreducible k-points. The sums over the Fermi surface are at 300 K, without spin–orbit coupling. The plasma frequency is Drude's, unscreened. All electrons are taken to have one mean free path λ, which isn't calculated. Correlations that make electrons heavier are left out."], "structure": {"cell": {"a": 3.059, "c": 14.926}, "sites": [["Rh", "1a", 0, 0, 0], ["Rh", "2g", 0, 0, 0.1945], ["Rh", "2g", 0, 0, 0.3937], ["Zn", "2h", 0.5, 0.5, 0.0966], ["Zn", "2h", 0.5, 0.5, 0.2877], ["Sn", "1d", 0.5, 0.5, 0.5]], "relaxed_in": "r²SCAN", "starting_structure": "a calculated one from the Alexandria database"}, "values": {"plasma_frequency_eV": 5.17, "rms_fermi_velocity_1e5_m_per_s": 7.01, "resistivity_times_mean_free_path_1e-16_ohm_m2": 13.3, "lowest_plasma_frequency_eV": 3.94, "highest_plasma_frequency_eV": 5.69, "resistivity_times_mean_free_path_along_best_axis_1e-16_ohm_m2": 10.8, "resistivity_times_mean_free_path_along_worst_axis_1e-16_ohm_m2": 24.9}, "ground_state": {"method": "r²SCAN", "program": "dft", "energy_above_hull_meV_per_atom": 57, "magnetic_order": "none"}, "notes_on_the_results": {"notes": ["The plasma frequency is 5.69 eV in the ab plane and 3.94 along c, with a root mean square of 5.17. On their own k-mesh, these sums have 0.29 states per eV and atom at the Fermi level.", "The resistivity times λ is 10.8 × 10⁻¹⁶ Ω m² in the ab plane and 24.9 along c, with a harmonic mean of 13.3."]}, "run_times": {"this_property": ["r²SCAN single point with band energies (10 atoms, 324 k-points, bands at 70 k-points): 15 s on 4 vCPUs (AMD EPYC).", "r²SCAN single point with band energies, 2 runs (10 atoms, 324 k-points): 9 s (bands at 144 k-points) and 23 s (bands at 320 k-points) on 16 vCPUs (AMD EPYC).", "BoltzTraP2, band interpolation and Boltzmann transport, 2 runs (10 atoms, 12 bands): 9 s (70 irreducible k-points) and 9 s (144 irreducible k-points) on 4 vCPUs (AMD EPYC).", "Together these used 11 vCPU-minutes."]}}